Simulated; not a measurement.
{"formula": "BaCu3Rh4O12", "space_group": "Im-3", "property": "band gap", "method": {"name": "HSE06, without phonons or spin–orbit coupling", "program": "dft", "known_error": "In our tests HSE06 and r²SCAN disagreed on which magnets are half-metals, as on Co₂MnSi and Co₂FeSi, and we have no test of one spin's gap against measurement."}, "notes": ["HSE06 exaggerates a metal's splitting of the spins, and can make a half-metal of one that really has no such gap, or no moments.", "The calculation keeps the crystal's symmetry, so it could miss a gap that needs orbitals or charges to order, or atoms to pair.", "Spin–orbit coupling, which is left out, can open a gap in a partly filled 4d or 5d shell.", "An atomic sphere holds only a third to three quarters of a 4d or 5d ion's spin.", "The remaining notes are on the crystal's structure and ground state.", "r²SCAN binds monovalent Cu in oxides too weakly against divalent Cu and the metal, by about 0.1 eV for each Cu atom in our test against measurement. So it makes Cu₂O unstable against CuO and Cu, though the real one is stable.", "Without a U, r²SCAN can turn an insulating oxide or halide with moments into a metal.", "r²SCAN can give a metal moments that are too large, or that the real one lacks, and can choose the wrong order."], "structure": {"cell": {"a": 7.461}, "sites": [["Ba", "2a", 0, 0, 0], ["Cu", "6b", 0, 0.5, 0.5], ["Rh", "8c", 0.25, 0.25, 0.25], ["O", "24g", 0, 0.1744, 0.3218]], "relaxed_in": "r²SCAN", "starting_structure": "a calculated one from the Alexandria database"}, "values": {"band_gap_eV": 0.0}, "ground_state": {"method": "r²SCAN", "program": "dft", "energy_above_hull_meV_per_atom": 40, "band_gap_eV": 0.0, "magnetic_order": "ferromagnetic"}, "notes_on_the_results": {"notes": ["It is a half-metal in HSE06: the majority spin has a gap of 1.38 eV, with the Fermi level about 0.3 eV above the gap's lower edge.", "In r²SCAN it isn't a half-metal."]}, "run_times": {"this_property": ["HSE06 single point with band energies (20 atoms, 5×5×5 k-mesh, bands at 9 k-points, spin-polarised): 3.3 min on 16 vCPUs (Intel Xeon).", "PBEsol+U single point (20 atoms, 3×3×3 k-mesh, spin-polarised): 12 s on 4 vCPUs (Intel Xeon).", "HSE06 single point (20 atoms, 5×5×5 k-mesh, spin-polarised): 1.7 min on 16 vCPUs (Intel Xeon).", "Together these used 81 vCPU-minutes."]}}